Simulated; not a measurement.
{"formula": "CoRh2PtAl4", "space_group": "R-3m", "property": "magnetic moments under pressure", "method": {"name": "r²SCAN, from cells of slightly less and more volume with the shape and atoms relaxed, at 0 K", "program": "dft", "known_error": "In our tests of r²SCAN on three strongly magnetic metals, the net moment's fall with pressure was within 12% of the measured one in two of them, but three times too small in YFe₂, and in 29 crystals whose d ln m/d ln V was 1 or more, another meta-GGA found no magnetic order in half, and typically differed by a factor of two in the rest."}, "notes": ["The values leave out spin–orbit coupling.", "The remaining notes are on the crystal's structure and ground state.", "r²SCAN puts the magnetic metals Cr, Fe and Co too low in energy beside many of their compounds, so one that has been made can seem unstable, most of all where that element is among its competing phases.", "r²SCAN can give a metal moments that are too large, or that the real one lacks, and can choose the wrong order."], "structure": {"cell": {"a": 4.208, "c": 20.623}, "sites": [["Co", "3a", 0, 0, 0], ["Rh", "6c", 0, 0, 0.2486], ["Pt", "3b", 0, 0, 0.5], ["Al", "6c", 0, 0, 0.1207], ["Al", "6c", 0, 0, 0.3714]], "relaxed_in": "r²SCAN", "starting_structure": "a calculated one from the Alexandria database"}, "values": {"log_moment_slope_with_log_volume": 1.15, "hydrostatic_bulk_modulus_GPa": 196}, "ground_state": {"method": "r²SCAN", "program": "dft", "energy_above_hull_meV_per_atom": 38, "magnetic_order": "ferromagnetic"}, "notes_on_the_results": {"notes": ["With 2% less and more volume (steps of 0.02 in ln V), and the shape and atoms relaxed, in the same magnetic order, the pressure changes by +4.11 and −3.75 GPa, which is a bulk modulus of 196 GPa. Each 1% of volume changes a by 0.33% and c by 0.34%.", "The integral of the spin density's size, which is 0.26 μB per atom, changes by −2.31% when squeezed and by +2.28% when stretched, so d ln m/d ln V is 1.15. The net moment changes by −0.037 and +0.038 μB per formula unit."]}, "run_times": {"this_property": ["r²SCAN relaxation in a fixed cell, 5 runs (8 atoms, 864 k-points, spin-polarised): from 9 s (1 step) to 21 s (4 steps) on 16 vCPUs, summing to 69 s."]}}